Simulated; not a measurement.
{"material": "amorphous Sn₃₉In₂₄Ga₂₁Zn₁₆ oxide", "nominal_atomic_percent": {"Ga": 8.03, "In": 9.18, "O": 61.76, "Sn": 14.91, "Zn": 6.12}, "how_its_cells_were_made": "The learned potential PET-MAD-S 1.6 cooled 6 melts of about 101 atoms (starting temperature 3300 to 3900 K) at 72 to 85 K/ps, with its pressure corrected to DFT's, to 45% of their starting temperature, and then to 300 K in a few ps. VASP, in r²SCAN+rVV10 without spin, then relaxed each glass's atoms and volume at 0 K. Springs kept the hot anions from pairing. So fast a quench leaves more disorder than a real glass has, and the composition may really crystallise or unmix.", "cell": "Number 4 of 6. One cell's values scatter about the glass's.", "atoms_in_the_cell": {"Ga": 9, "In": 9, "O": 63, "Sn": 15, "Zn": 6}, "structure": {"method": "A learned potential's quench, last relaxed in r²SCAN+rVV10 by our DFT code.", "cubic_cell_side_angstrom": 10.909, "positions_angstrom": {"Ga": [[8.51, 2.69, 4.89], [9.14, 10.11, 5.58], [9.39, 6.54, 1.33], [5.63, 3.52, 0.82], [6.23, 0.54, 5.78], [10.71, 5.44, 9.4], [1.22, 8.78, 10.77], [1.7, 5.71, 0.86], [8.45, 1.37, 7.75]], "In": [[0.89, 1.48, 4.38], [7.4, 1.0, 2.42], [10.33, 0.74, 10.88], [5.32, 2.18, 8.76], [0.3, 4.03, 6.2], [7.17, 4.96, 3.38], [3.08, 9.68, 5.9], [10.46, 3.68, 2.33], [2.92, 4.39, 9.17]], "O": [[2.7, 0.02, 7.47], [5.38, 0.59, 2.64], [6.68, 0.72, 7.56], [7.15, 6.18, 7.96], [10.31, 10.8, 4.31], [5.35, 4.45, 2.4], [0.87, 1.82, 2.21], [2.71, 2.89, 4.43], [7.9, 2.87, 3.14], [10.69, 7.21, 8.72], [9.11, 4.6, 9.14], [6.53, 6.93, 2.94], [1.48, 1.41, 9.79], [4.74, 0.33, 9.31], [8.92, 1.47, 9.49], [9.55, 8.25, 2.08], [7.49, 4.29, 5.38], [1.39, 7.6, 1.23], [0.77, 10.24, 0.98], [1.9, 3.91, 0.1], [5.17, 10.03, 5.23], [5.14, 1.95, 5.27], [0.87, 9.65, 9.19], [3.11, 8.89, 10.27], [6.43, 9.86, 0.07], [5.62, 7.22, 5.6], [7.67, 8.91, 5.45], [5.26, 6.78, 10.51], [4.07, 5.8, 7.86], [10.35, 8.66, 6.48], [2.42, 6.26, 10.05], [7.9, 0.82, 5.01], [8.13, 7.26, 0.21], [0.85, 2.09, 6.35], [0.98, 4.59, 8.25], [4.19, 4.96, 4.91], [9.86, 5.6, 6.52], [7.06, 3.26, 8.52], [9.45, 9.7, 10.35], [5.14, 8.58, 8.09], [7.23, 9.67, 2.75], [9.5, 10.85, 7.26], [9.12, 5.31, 2.61], [10.73, 5.69, 0.32], [6.79, 2.05, 0.56], [7.84, 8.91, 8.37], [7.09, 4.63, 0.25], [1.11, 8.78, 3.69], [3.22, 0.36, 0.56], [1.62, 5.76, 5.73], [2.44, 7.9, 7.15], [10.33, 3.1, 4.37], [9.83, 2.77, 0.59], [3.4, 6.24, 2.13], [3.41, 7.96, 4.64], [3.54, 2.89, 7.77], [4.46, 3.34, 10.31], [1.38, 4.81, 2.56], [3.67, 2.67, 2.07], [9.07, 2.81, 6.75], [2.58, 0.13, 4.31], [4.5, 8.78, 2.32], [9.16, 0.05, 1.68]], "Sn": [[2.68, 8.06, 2.77], [3.99, 1.39, 3.71], [8.16, 4.6, 7.29], [3.91, 7.37, 9.19], [9.86, 9.19, 8.46], [2.83, 10.71, 9.46], [0.5, 7.02, 6.82], [6.05, 8.6, 3.97], [8.22, 3.17, 10.37], [6.77, 7.91, 7.04], [10.68, 9.77, 2.64], [2.26, 2.09, 0.76], [3.32, 4.45, 3.14], [3.62, 6.51, 6.02], [8.08, 9.17, 0.9]], "Zn": [[5.25, 6.82, 1.49], [7.01, 6.18, 9.95], [1.85, 1.77, 7.82], [6.26, 10.03, 9.07], [4.88, 10.38, 1.09], [3.93, 3.34, 5.98]]}}, "density": {"method": "The volume that VASP's r²SCAN+rVV10 gave after the learned potential's quench.", "known_error": "It was 4% from the measured density (root mean square) in 45 oxide glasses and dense films.", "g_per_cm3": 6.19}, "thermal_conductivity": {"method": "Calculated by the harmonic theory of Allen and Feldman, in r²SCAN+rVV10 without spin, by our plane-wave PAW DFT code. That relaxed the cell's atoms again at its volume, to 0.003 eV/Å, and found its force constants by perturbation theory, at 500 eV and Γ. They were interpolated to 4×4×4 wavevectors, with the long-ranged forces of the Born charges. A mode's diffusivity sums its couplings to the others by the heat flux, and we gave that sum's delta function a Gaussian's standard deviation of 1 meV, which is four spacings of the lower half of the modes. The modes have Bose–Einstein statistics, and the structure is frozen at every temperature. Anharmonicity, the long free paths of sound waves, any electrons' heat and a film's interfaces are left out.", "known_error": "It usually reads low, and it failed its check on films. For about 55 bulk oxide glasses at room temperature, it gave a median 0.8 of the measured value, and 0.65 to 1.1 for eight in ten. About a quarter of those were measured as diffusivities, which we multiplied by our own heat capacities. For 19 oxide and nitride films the median was 0.8 too, but that range was 0.5 to 1.6, and it predicted the changes between one laboratory's films no better than assuming none. In–Zn and In–Ga–Zn oxides read 0.45 to 0.75, and no oxide of Hf or Zr could be checked. Other temperatures are nearly unchecked, and the cold values can be much lower still, as Si₃N₄'s was at 100 K.", "cautions": ["Some of these results are doubtful; see the notes after them."], "at_300_k_w_per_m_k": 0.784, "along_x_y_and_z_at_300_k_w_per_m_k": [0.715, 0.822, 0.815], "by_temperature_w_per_m_k": {"100 K": 0.444, "150 K": 0.58, "200 K": 0.673, "250 K": 0.738, "300 K": 0.784, "400 K": 0.84, "500 K": 0.872, "600 K": 0.89}, "notes_on_the_results": {"cautions": ["In this cell, the Bragg reflections are near or over our limit for a glass, so there may be some crystalline order."]}}, "dielectric_response": {"method": "Perturbation theory in r²SCAN+rVV10 by our DFT code, on a shifted 2×2×2 mesh, with the ions' part from the harmonic modes at Γ. One soft mode can dominate that part in a cell.", "known_error": "These weren't themselves checked against measurements. In 356 oxide cells both constants were a median 2% above those of a method in VASP, whose static constant erred by about 25% against measured oxides. That one was 1.6 to 1.8 times too high for five of nine films with much La or Zr, and only 0.4 to 0.6 of the four highest measured constants, those of Nb₂O₅, SrTa₂O₆, LaLuO₃ and a bismuth borate.", "electronic_dielectric_constant": 4.13, "static_dielectric_constant": 14.3, "mean_born_charges_e": {"Ga": 3.0, "In": 3.34, "O": -2.05, "Sn": 3.95, "Zn": 2.18}}, "run_times": ["r²SCAN+rVV10 relaxation, perturbation theory with a field and Allen–Feldman sums in our DFT code (102 atoms): 637 s on 16 vCPUs (AMD EPYC)."]}